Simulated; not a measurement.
{"formula": "CaPdIn", "space_group": "Pnma", "property": "phonon-limited electrical resistivity", "method": {"name": "Harmonic phonons and their coupling to the electrons by linear response in r²SCAN, without spin–orbit coupling, and then the Boltzmann equation, whose result our own script scales to the converged plasma energy", "program": "dft", "known_error": "In our tests it gave 0.35 to 1.6 times the measured resistivities of 37 compounds, and typically 0.85 times."}, "notes": ["The mesh of phonons stands for a supercell 11 Å wide. The electrons' smearing of 0.4 eV, with which the phonons were calculated, can hide a weak charge-density wave. For the sums over the Fermi surface, the phonons and their coupling were interpolated onto a much denser mesh.", "The resistivity that is given without an axis is the inverse of the conductivity's mean over directions, the mean free path is a mean too, and the plasma energy a root mean square.", "In our tests on 20 superconductors, λ in r²SCAN was typically 1.5 times the value inferred from experiment."], "structure": {"cell": {"a": 7.318, "b": 4.395, "c": 8.444}, "sites": [["Ca", "4c", 0.0323, 0.25, 0.1786], ["Pd", "4c", 0.2697, 0.25, 0.8736], ["In", "4c", 0.1469, 0.25, 0.5623]], "relaxed_in": "r²SCAN", "starting_structure": "a calculated one from the Materials Project"}, "values": {"resistivity_300K_microohm_cm": 19, "resistivity_by_axis_300K_microohm_cm": {"a": 22, "b": 13, "c": 24}, "resistivity_rise_300K_percent_per_K": 0.35, "resistivity_77K_microohm_cm": 3.7, "resistivity_of_8nm_wire_along_best_of_three_axes_300K_microohm_cm": 22, "current_weighted_mean_free_path_300K_nm": 9.8, "drude_lifetime_300K_fs": 14, "electronic_thermal_conductivity_by_wiedemann_franz_300K_W_per_m_K": 40, "plasma_energy_eV": 4.4, "plasma_energy_by_axis_eV": {"a": 4.0, "b": 5.2, "c": 3.7}, "root_mean_square_fermi_speed_1e6_m_per_s": 0.61, "states_of_both_spins_at_fermi_level_per_eV_per_atom": 0.44, "electron_phonon_coupling_lambda": 0.3, "transport_electron_phonon_coupling": 0.3, "phonon_energy_below_which_half_of_the_transport_coupling_lies_meV": 10, "phonon_energy_below_which_half_of_the_resistivity_at_77K_lies_meV": 9.1}, "ground_state": {"method": "r²SCAN", "program": "dft", "energy_above_hull_meV_per_atom": 0, "magnetic_order": "none"}, "notes_on_the_results": {"notes": ["In μΩ cm, the resistivity is 1207 times the transport coupling, λ_tr, over the square of the plasma energy in eV, times 0.98 for how fully 300 K excites the phonons, and times 0.99 for the rest: the current favours the states that scatter least, and the bands change within kT of the Fermi level. The rise with temperature and the value at 77 K are by Ziman's formula, which at 77 K lay 10 to 80% above the full Boltzmann equation in our tests.", "The wire is a square one along b, the best of three directions at right angles, whose walls scatter every electron diffusely. Wires in other directions may differ: in our two tests on cubic metals, they gave up to 7% more in NiAl, and about twice as much in ReO₃.", "The mean free path isn't scaled to the converged plasma energy, and its convergence with the mesh for the Fermi surface wasn't checked. With an eighth of the points on the mesh for the Fermi surface, the resistivity comes out within 1%, and the wire's differs by 1%. The full mesh's density of states is within 3% of the converged one. The phonons' own mesh wasn't refined. At q = (0, 0, 0.5), q = (0, 0.5, 0.5), q = (0.5, 0, 0), q = (0.5, 0, 0.5), q = (0.5, 0.5, 0) and q = (0.5, 0.5, 0.5) in the reciprocal axes of the cell that is given, where a distortion would double the primitive cell, the phonons are merely interpolated, so an instability there could be missed."]}, "run_times": {"this_property": ["r²SCAN single point, 2 runs (12 atoms): 8 s (32 k-points) and 31 s (320 k-points) on 4 vCPUs (AMD EPYC).", "r²SCAN relaxation (12 atoms, 144 k-points, 3 steps): 12 s on 16 vCPUs (AMD EPYC).", "r²SCAN DFPT electron–phonon coupling with its ground state, Boltzmann resistivity and Eliashberg equations (12 atoms, 108 k-points, 4-point q-mesh, 2,048-point fine k- and q-mesh): 89 min on 60 vCPUs (Intel Xeon).", "Together these used 89 vCPU-hours."]}}